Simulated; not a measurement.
{"formula": "RhO(PO4)", "space_group": "C2/c", "property": "relaxed structure and formation energy", "method": {"name": "r²SCAN", "program": "dft", "known_error": "On oxides and halides in our tests, it missed measured formation enthalpies by 0.07 eV per atom and volumes by 1% on average. Its competing phases and elements may have used any of our builds. Put on one zero, their energies agreed within 0.13 meV per atom in nine of ten, but about one magnetic run in fifty ended in another state."}, "notes": ["A learned potential took the relaxation's first steps, and DFT finished it. No distortion of lower symmetry was looked for, except any that an order of spins or orbitals brings, so the crystal may be unstable against one.", "The hull is built from a list of measured and predicted phases of these elements, in the same method. Most of those were relaxed by a learned potential and then loosely by DFT, which in a few left the potential's cell as it was.", "In our tests the cohesive energies of 22 transition metals missed by 0.4 eV per atom on average, and a compound carries its elements' errors in proportion.", "The states at the Fermi level are averaged over about 0.1 eV.", "A label such as O1 counts that element's sites, in the structure's order.", "The formation energy is relative to fcc Rh, black P (measured enthalpies usually start from red P or else from white P, which lies higher) and O₂ molecules.", "Our list of phases has no other structure of this formula, so none was compared.", "Without a U, r²SCAN can turn an insulating oxide or halide with moments into a metal.", "The calculation leaves out spin–orbit coupling, which is strong on Rh, and can change or remove the moments, and with them the order and any gap.", "r²SCAN can give a metal moments that are too large, or that the real one lacks, and can choose the wrong order."], "structure": {"cell": {"a": 6.506, "b": 8.069, "c": 6.95, "beta": 115.47}, "sites": [["Rh", "4a", 0, 0, 0], ["P", "4e", 0, 0.3228, 0.25], ["O", "4e", 0, 0.9196, 0.25], ["O", "8f", 0.1136, 0.2166, 0.1386], ["O", "8f", 0.1809, 0.4347, 0.4155]], "relaxed_in": "r²SCAN", "before_relaxation": {"source": "a calculated one from the Open Quantum Materials Database", "space_group": "C2/c", "cell": {"a": 6.476, "b": 7.939, "c": 6.908, "beta": 114.97}, "sites": [["Rh", "4a", 0, 0, 0], ["P", "4e", 0, 0.3271, 0.25], ["O", "4e", 0, 0.9044, 0.25], ["O", "8f", 0.1224, 0.2186, 0.1443], ["O", "8f", 0.1769, 0.44, 0.4217]]}}, "values": {"formation_energy_eV_per_atom": -1.422, "energy_above_hull_meV_per_atom": 91, "cohesive_energy_eV_per_atom": 4.71, "band_gap_eV": 0.0, "states_at_fermi_level_per_eV_per_atom": 0.28, "unenhanced_sommerfeld_coefficient_mJ_per_K2_per_mol_of_atoms": 0.67, "density_g_per_cm3": 4.31, "volume_Å3_per_atom": 11.77, "magnetic_order": "ferromagnetic", "kind_of_order_is_decided_in_this_method": true, "net_moment_μB_per_formula_unit": 1.3, "dimensions_of_bonding": 3, "is_polar": false, "nearest_neighbours_Å": {"P–O": 1.54, "Rh–O": 1.85}, "neighbours": {"Rh": "6 O (2 at 1.85, 2 at 1.97 and 2 at 1.98 Å) [RhO₆ octahedron]", "P": "4 O at 1.54 Å", "O1": "2 Rh at 1.85 Å (139° apart)", "O2": "1 P at 1.54 Å and 1 Rh at 1.98 Å (P–O–Rh 125°)", "O3": "1 P at 1.54 Å and 1 Rh at 1.97 Å (P–O–Rh 139°)"}, "shortest_distances_of_other_pairs_Å": {"Rh–Rh": 3.48}, "lowest_mixture_of_other_formulas": [{"formula": "RhP3O9", "space_group": "Cc", "share_of_atoms": 0.619, "formation_energy_eV_per_atom": -1.999, "structure_is_from": "the Materials Project"}, {"formula": "RhO2", "space_group": "P4_2/mnm", "share_of_atoms": 0.286, "formation_energy_eV_per_atom": -0.956, "structure_is_from": "the Materials Project"}, {"formula": "O2", "space_group": "C2/m", "share_of_atoms": 0.095, "formation_energy_eV_per_atom": -0.028, "structure_is_from": "the Materials Project"}], "energy_above_that_mixture_meV_per_atom": 91}, "notes_on_the_results": {"notes": ["Through its 6 O, Rh shares corners with 2 Rh (Rh–O–Rh 139°) and 4 P. Through its 4 O, P shares corners with 4 Rh.", "It has no gap, as the valence and conduction bands overlap, by at least 0.63 eV."]}, "run_times": {"relaxation_and_ground_state": ["The learned potential PET-MAD, first guess at the structure, which DFT may not use (14 atoms): 17 s on 4 vCPUs (Intel Xeon).", "r²SCAN single point, 2 runs (14 atoms): 9 s (160 k-points, light settings) and 12 s (63 k-points, spin-polarised) on 4 vCPUs (AMD EPYC).", "r²SCAN single point, 19 runs (spin-polarised): from 7 s (14 atoms, 180 k-points, light settings) to 80 s (56 atoms, 192 k-points) on 16 vCPUs (AMD EPYC), summing to 7.4 min.", "r²SCAN relaxation, 8 runs (spin-polarised): from 22 s (14 atoms, 294 k-points, 7 steps) to 3.0 min (56 atoms, 192 k-points, 5 steps) on 16 vCPUs, summing to 9.7 min.", "r²SCAN single point with band energies, 3 runs (14 atoms, 768 k-points, spin-polarised): from 27 s (bands at 74 k-points) to 39 s (bands at 411 k-points) on 16 vCPUs (AMD EPYC), summing to 95 s.", "Together these used 5.0 vCPU-hours."]}}